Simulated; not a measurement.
{"formula": "Ru3RhGa4", "space_group": "Pmmm", "property": "electric field gradients and quadrupole couplings", "method": {"name": "r²SCAN", "program": "dft", "known_error": "In our tests on 74 crystals, 83 quadrupole couplings of various elements lay typically 10% from the measured ones, and within 25% four times in five, though small ones can be far off."}, "notes": ["The gradients are for atoms at rest. Vzz is the tensor's principal value of largest size. A coupling is the size of eQVzz/h, for the isotope's tabulated quadrupole moment Q (Stone, IAEA, INDC(NDS)-0833, 2021). A site's number counts its element's sites in the structure's order."], "caution": "Some of these results are doubtful; see the notes after them.", "values": {"sites": {"Ru1": {"Vzz_1e21_V_per_m2": null}, "Ru2": {"Vzz_1e21_V_per_m2": -1.7, "asymmetry": 0.3, "isotope": "101Ru", "quadrupole_coupling_size_MHz": 18.9, "highest_NQR_line_MHz": 5.57}, "Rh": {"Vzz_1e21_V_per_m2": 3.24, "asymmetry": 0.2}, "Ga1": {"Vzz_1e21_V_per_m2": -0.32, "asymmetry": 0.61, "Vzz_axis": "along b", "isotope": "69Ga", "quadrupole_coupling_size_MHz": 1.33, "highest_NQR_line_MHz": 0.705}, "Ga2": {"Vzz_1e21_V_per_m2": 2.6, "asymmetry": 0.86, "Vzz_axis": "along b", "isotope": "69Ga", "quadrupole_coupling_size_MHz": 10.7, "highest_NQR_line_MHz": 5.99}, "Ga3": {"Vzz_1e21_V_per_m2": 1.07, "asymmetry": 0.91, "Vzz_axis": "along c", "isotope": "69Ga", "quadrupole_coupling_size_MHz": 4.43, "highest_NQR_line_MHz": 2.5}}}, "structure": {"cell": {"a": 2.994, "b": 4.243, "c": 8.483}, "sites": [["Ru", "1a", 0, 0, 0], ["Ru", "2r", 0, 0.5, 0.2522], ["Rh", "1c", 0, 0, 0.5], ["Ga", "1f", 0.5, 0.5, 0], ["Ga", "1h", 0.5, 0.5, 0.5], ["Ga", "2s", 0.5, 0, 0.2475]], "relaxed_in": "r²SCAN", "starting_structure": "a calculated one from the Alexandria database"}, "ground_state": {"method": "r²SCAN", "program": "dft", "energy_above_hull_meV_per_atom": 3, "magnetic_order": "none"}, "notes_on_the_results": {"notes": ["In 10²¹ V/m², Vzz comes out as +0.69 (asymmetry 0.15) at Ru1. That isn't given as a value, since it changes much with the k-points.", "At Ga1, a coarser mesh of k-points changes the gradient by 10%.", "By Löwdin's projections, Ga1's p orbital along the axis of Vzz holds 0.72 electrons, and the two across it 0.72 each on average; Ga2's p orbital along the axis of Vzz holds 0.70 electrons, and the two across it 0.73 each on average; Ga3's p orbital along the axis of Vzz holds 0.71 electrons, and the two across it 0.72 each on average. These counts move charge from anions to cations, so they compare only between sites with like neighbours, and to about 0.03 electron. In our tests an imbalance of under 0.2 electron followed the gradient poorly.", "At Ru2 and Rh, a coarser mesh of k-points may change the gradient by up to a quarter, or by 0.04 × 10²¹ V/m² where it is small.", "Where the asymmetry is near 1, Vzz's sign and axis say little."]}, "run_times": {"this_property": ["r²SCAN single point with electric field gradients, 2 runs (8 atoms): 13 s (1,728 k-points) and 23 s (3,528 k-points) on 16 vCPUs (AMD EPYC).", "r²SCAN single point (8 atoms, 864 k-points): 38 s on 4 vCPUs (AMD EPYC).", "Together these used 12 vCPU-minutes."]}}